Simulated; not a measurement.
{"formula": "CrV3O8", "space_group": "Cm", "property": "band gap", "method": {"name": "HSE06, without phonons or spin–orbit coupling", "program": "dft", "known_error": "In our tests on 44 magnetic insulators of 3d metals, HSE06 missed the measured gap, mostly an edge of absorption, by 0.7 eV on average, and was usually too wide."}, "notes": ["Those differ slightly, which adds to the error of any difference between the runs, and can by itself fail a check.", "The least direct gap is taken within one spin.", "HSE06's band edges were sought on its k-mesh, at points where the ground state's bands lie at or near their edges, and where its own levels pointed to a narrower gap. So a place that symmetry doesn't fix is usually taken from those bands, and is only rough.", "HSE06 can hold up moments and open a false gap in a compound that is really a metal, as many with one d electron or a mixed valence are.", "Coordinates of k are in the reciprocal axes of the conventional cell.", "The remaining notes are on the crystal's structure and ground state.", "r²SCAN+U can choose the wrong magnetic order, or give one to a crystal that really has none."], "caution": "The crystal's structure or ground state is in some doubt; see the notes after the results.", "values": {"band_gap_eV": 0.7, "gap_type": "indirect", "valence_top_at": "zone-boundary point k = (0.5, 0.5, 0)", "conduction_bottom_at": "near k = (0.74, 0.37, −0.48)", "least_direct_gap_eV": 0.74, "least_direct_gap_at": "zone-boundary point k = (0.5, 0.5, −0.5)", "sizes_of_the_largest_moments_within_atomic_spheres_μB": {"Cr": 2.36, "V": 0.73, "O": 0.1}}, "structure": {"cell": {"a": 11.92, "b": 3.757, "c": 6.352, "beta": 106.76}, "sites": [["Cr", "2a", 0, 0, 0], ["V", "2a", 0.1068, 0, 0.5846], ["V", "2a", 0.3041, 0, 0.0112], ["V", "2a", 0.4109, 0, 0.5981], ["O", "2a", 0.0682, 0, 0.3146], ["O", "2a", 0.157, 0, 0.9638], ["O", "2a", 0.2633, 0, 0.6785], ["O", "2a", 0.3503, 0, 0.3265], ["O", "2a", 0.4652, 0, 0.9557], ["O", "2a", 0.5754, 0, 0.62], ["O", "2a", 0.841, 0, 0.0206], ["O", "2a", 0.9512, 0, 0.6654]], "relaxed_in": "r²SCAN+U (U = 1 eV on Cr and 1 eV on V)", "starting_structure": "a calculated one from the Alexandria database"}, "ground_state": {"method": "r²SCAN+U", "program": "dft", "energy_above_hull_meV_per_atom": 28, "band_gap_eV": 0.13, "magnetic_order": "ferromagnetic"}, "notes_on_the_results": {"notes": ["Both edges belong to the majority spin.", "The remaining notes are on the crystal's structure and ground state.", "Learned potentials relaxed some other structures of this formula and put them higher, and DFT didn't calculate them, so one may still be lower."]}, "run_times": {"this_property": ["HSE06 single point with band energies, 2 runs (12 atoms, 72 k-points, spin-polarised): 65 s (bands at 6 k-points) and 66 s (bands at 7 k-points) on 16 vCPUs (AMD EPYC).", "PBEsol+U single point, 6 runs (12 atoms, 30 k-points, spin-polarised): 11 to 18 s each on 4 vCPUs (AMD EPYC), summing to 86 s.", "PBEsol+U search for the lowest filling of the orbitals (12 atoms, 30 k-points, spin-polarised, light settings): 51 s on 4 vCPUs (AMD EPYC).", "HSE06 single point with band energies (12 atoms, 72 k-points, bands at 6 k-points, spin-polarised): 4.0 min on 16 vCPUs (AMD EPYC).", "Together these used 1.8 vCPU-hours."]}}